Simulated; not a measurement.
{"formula": "Tl2PbTcBr8", "space_group": "P2/m", "property": "orbital make-up of the electronic states", "method": {"name": "r²SCAN+rVV10, with Löwdin's projections of the states", "program": "our DFT code", "known_error": "In our tests on 61 crystals, our DFT code and VASP agreed within 0.05 eV on a centre and 1 point on a share nine times in ten, but another choice of orbitals often changes a share by 10 to 60% of itself, and typically moves a centre by 0.1 eV, or by 0.3 for an early metal's d and 0.7 for a metal's p."}, "notes": ["Our DFT code projects the states on free atoms' orbitals, made orthogonal by Löwdin's method, and our own script averages over energy, so counts and shares are approximate.", "A shell's centre is the mean energy of the middle 80% of its filled states, over all its element's atoms, and its marks are the means around their 10% and 90% points. Its count includes its share of the bonds, so a formally empty shell has one too.", "Energies are from the valence-band top, and states are counted down to −12 eV, or −17 for Tl 6s, Tl 6p, Pb 6s, Pb 6p and Br 4p. A shell may have gaps between its marks, so its centre is a mean and needn't be a level. Weight in a distant band can pull a mark far out, and the centre too.", "The shares of the highest filled and the lowest empty state are means over any states that are degenerate with them. Those within 0.3 eV can differ, since a flatter band nearby can outweigh that state.", "The rest of the states lies in shells that aren't named, such as most elements' outer s, or in no orbital, as between the atoms. Most metals' empty p shells aren't projected on, so their neighbours' counts and shares take in part of that weight.", "These states are calculated without spin–orbit coupling, which would split Br 4p, Pb 6p and Tl 6p.", "The remaining notes are on the crystal's structure and ground state.", "Without a U, the gap in r²SCAN+rVV10 of a compound with moments on an open d shell can be several times too narrow.", "r²SCAN+rVV10 can choose the wrong magnetic order, or give one to a crystal that really has none."], "values": {"filled_shells": {"Tl 6s": {"electrons_per_atom": 1.9, "centre_eV": -3.65, "lower_mark_eV": -5.2, "upper_mark_eV": -0.4}, "Tl 6p": {"electrons_per_atom": 0.9, "centre_eV": null, "lower_mark_eV": null, "upper_mark_eV": -0.9}, "Pb 6s": {"electrons_per_atom": 2.0, "centre_eV": -6.92, "lower_mark_eV": -8.0, "upper_mark_eV": -1.3}, "Pb 6p": {"electrons_per_atom": 1.4, "centre_eV": null, "lower_mark_eV": null, "upper_mark_eV": -1.6}, "Tc 4d": {"electrons_per_atom": 5.3, "centre_eV": -3.12, "lower_mark_eV": -4.4, "upper_mark_eV": -0.7}, "Br 4p": {"electrons_per_atom": 5.3, "centre_eV": -2.1, "lower_mark_eV": -4.2, "upper_mark_eV": -0.7}}, "shares_within_0.3_eV_of_the_valence_band_top_percent": {"Br 4p": 69, "Tl 6s": 20, "Tc 4d": 4, "Pb 6s": 4, "Tl 6p": 1, "the rest": 1}, "shares_within_0.3_eV_of_the_conduction_band_bottom_percent": {"Tc 4d": 75, "Br 4p": 19, "Tl 6p": 2, "Pb 6p": 1, "Pb 6s": 1, "the rest": 2}, "shares_of_the_highest_filled_state_percent": {"Br 4p": 67, "Tl 6s": 23, "Pb 6s": 8, "Tl 6p": 2, "the rest": 1}, "shares_of_the_lowest_empty_state_percent": {"Tc 4d": 76, "Br 4p": 15, "Tl 6p": 3, "Pb 6p": 3, "Pb 6s": 1, "the rest": 2}}, "structure": {"cell": {"a": 6.267, "b": 8.462, "c": 7.786, "beta": 87.39}, "sites": [["Tl", "2i", 0, 0.2681, 0], ["Pb", "1g", 0.5, 0, 0.5], ["Tc", "1h", 0.5, 0.5, 0.5], ["Br", "2m", 0.2294, 0, 0.1943], ["Br", "2n", 0.3228, 0.5, 0.2198], ["Br", "4o", 0.2455, 0.2893, 0.6159]], "relaxed_in": "r²SCAN+rVV10", "starting_structure": "a calculated one from the Alexandria database"}, "ground_state": {"method": "r²SCAN+rVV10", "program": "our DFT code", "energy_above_hull_meV_per_atom": 107, "magnetic_order": "antiferromagnetic"}, "notes_on_the_results": {"notes": ["Part of Tl 6p lies far down, among the s bands, which pull its lower mark down to −14.3 eV, and can pull its centre too, which comes out at −4.40 eV, so neither is given as a value.", "Part of Pb 6p lies far down, among the s bands, which pull its lower mark down to −14.3 eV, and can pull its centre too, which comes out at −4.02 eV, so neither is given as a value."]}, "run_times": {"this_property": ["Our DFT code, r²SCAN+rVV10 single point with density of states (24 atoms, 3×3×3 k-mesh, 7×7×7 k-mesh for the density of states, spin-polarised): 2.0 min on 16 vCPUs (Intel Xeon)."]}}